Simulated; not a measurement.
{"formula": "HfVSe4", "space_group": "C2/m", "property": "magnetocrystalline anisotropy and orbital moments", "method": {"name": "r²SCAN with spin–orbit coupling, in the projected form, by second variation, summed by tetrahedra", "program": "dft", "known_error": "On 20 ferromagnetic metals in our tests, given their measured structures and orders, it had the measured easy direction for 16 and the anisotropy constant within a factor of two for 10, but another order can reverse its sign. r²SCAN has no unique form for spins that can tilt. On 60 random magnets with small cells, in the DFT code but with smearing, older PAW data and coarser k-meshes, the spin–orbit part in its multicollinear form, which we trust less, differed from the projected form's by a median of 21%, and had the other sign for 6. In the projected form, second variation came within 10% of self-consistent runs for 56 of the 58 of those that had both."}, "notes": ["These values belong to the calculated collinear order, which may well not be the real one, and another order would have others.", "With so heavy an element, second variation can be a third off a self-consistent result.", "The anisotropy is for 0 K, and includes the dipolar energy. We haven't tested the orbital moments against measurements.", "An element's sites are numbered as they come in the structure.", "The remaining notes are on the crystal's structure and ground state.", "Without a U, r²SCAN+rVV10 can turn an insulating sulfide or selenide with moments into a metal, as r²SCAN did GaV₄S₈ in our tests, though most such metals had no gap in HSE06 either.", "r²SCAN+rVV10 can give a metal moments that are too large, or that the real one lacks, and can choose the wrong order."], "caution": "The crystal's structure or ground state is in some doubt; see the notes after the results.", "values": {"anisotropy_constant_MJ_per_m3": 0.28, "anisotropy_energy_meV_per_magnetic_atom": 0.24, "easy_axis": "[0.33 0 1]", "hard_axis": "[−0.84 0 1]", "direction_is_clear_of_the_k_point_error": true, "spin_magnetisation_T": 0.09, "orbital_moments_μB": {"spins along [0.33 0 1]": {"Hf": -0.008, "V": -0.031, "Se1": 0.006, "Se2": 0.01}, "spins along b": {"Hf": -0.001, "V": -0.018, "Se1": 0.013, "Se2": 0.006}}}, "structure": {"cell": {"a": 12.796, "b": 3.582, "c": 6.217, "beta": 98.8}, "sites": [["Hf", "2a", 0, 0, 0], ["V", "2d", 0, 0.5, 0.5], ["Se", "4i", 0.1204, 0, 0.3857], ["Se", "4i", 0.3743, 0, 0.1366]], "relaxed_in": "r²SCAN+rVV10", "starting_structure": "a calculated one from the Alexandria database"}, "ground_state": {"method": "r²SCAN+rVV10", "program": "dft", "energy_above_hull_meV_per_atom": 61, "magnetic_order": "ferromagnetic", "kind_of_order_is_decided_in_this_method": false}, "notes_on_the_results": {"notes": ["Spin–orbit coupling is added to the collinear state by second variation. In r²SCAN the spin moments within atomic spheres are V 1.38, Se1 −0.12, Se2 −0.06 μB.", "The easiest direction is [0.33 0 1]. Spins along b cost 0.244 meV per magnetic atom more, and along [−0.84 0 1], the hardest, 0.448. The barrier between the first two is K = 0.278 MJ/m³, to within about 0.068 from the k-points and how they are summed.", "In meV per magnetic atom, the energy along b less that along [0.33 0 1] is made of +0.182 from spin–orbit coupling in second variation with smearing, +0.068 from removing the smearing and −0.005 from the dipolar fields between the atoms (without a sample's shape). Half the change in each element's spin–orbit energy is Hf +0.014, V +0.063, Se +0.081. That splits what two elements cause together equally between them, and would add up to the first part if second order were exact.", "Orbital moments are means over a site's atoms, projected on orthogonalised (Löwdin) atomic orbitals, in second variation, and positive where parallel to the atom's spin.", "The anisotropy field 2|K|/M would be 7.4 T and the hardness 6.25, but no field, magnetic hardness or energy product is given as a value where μ₀M is under 0.2 T.", "The dipolar part is summed over the spin density of the run without spin–orbit coupling. It leaves out each atom's field on itself, taking an atom to be all the points that lie nearest to it.", "In its projected form, r²SCAN sees the spin density only along the direction that is being tested, so a tilt of the spins away from that direction has no exchange field.", "The finest k-mesh has 7,290 points. The directions' energies are summed on it by tetrahedra, which have no smearing but converge more slowly with the k-mesh. The density, the spin and orbital moments and the elements' shares have a Gaussian smearing of 0.1 eV. The PAW data and the cutoff, of 495 eV, are the defaults of the DFT code.", "The remaining notes are on the crystal's structure and ground state.", "The magnetic order is undecided, since the lowest states are too close to rank with confidence."]}, "run_times": {"this_property": ["r²SCAN single point (6 atoms, 270 k-points, spin-polarised): 28 s on 4 vCPUs (Intel Xeon).", "NumPy and SciPy, dipolar sum over the spin density: 3 s on 4 vCPUs (Intel Xeon).", "r²SCAN single point with force-theorem magnetic anisotropy, continued from the converged state, 2 runs (6 atoms, 270 k-points, spin-polarised): 3.7 min (2,160-point k-mesh for the non-self-consistent bands) and 7.5 min (7,290-point k-mesh for the non-self-consistent bands) on 4 vCPUs (Intel Xeon).", "Together these used 47 vCPU-minutes."]}}